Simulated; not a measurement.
{"formula": "Y3Fe2Al4", "space_group": "P-1", "property": "relaxed structure and formation energy", "method": {"name": "r²SCAN", "program": "dft", "known_error": "On magnetic metals in our tests, it missed measured formation enthalpies by 0.08 eV per atom and volumes by 2% on average. Its competing phases and elements may have used any of our builds. Put on one zero, their energies agreed within 0.13 meV per atom in nine of ten, but about one magnetic run in fifty ended in another state."}, "notes": ["A learned potential took the relaxation's first steps, and DFT finished it. No distortion of lower symmetry was looked for, except any that an order of spins or orbitals brings, so the crystal may be unstable against one.", "The hull is built from a list of measured and predicted phases of these elements, in the same method. Most of those were relaxed by a learned potential and then loosely by DFT, which in a few left the potential's cell as it was.", "In our tests the cohesive energies of 22 transition metals missed by 0.4 eV per atom on average, and a compound carries its elements' errors in proportion.", "The states at the Fermi level are averaged over about 0.1 eV.", "A label such as Y1 counts that element's sites, in the structure's order.", "The formation energy is relative to hcp Y (ferromagnetic in r²SCAN, unlike the real metal; the moments lower that metal by about 40 meV per Y atom), ferromagnetic bcc Fe and fcc Al.", "Our list of phases has no other structure of this formula, so none was compared.", "r²SCAN puts the magnetic metals Cr, Fe and Co too low in energy beside many of their compounds, so one that has been made can seem unstable, most of all where that element is among its competing phases. In our tests, the formation energies of CoSb, Co₂P, Zr₂Co, HfCo₂, FeGe, FeSi and Cr₃Si lay about 0.1 to 0.2 eV per atom above measured ones, but those of Pt's alloys with Cr or Fe (CrPt₃, FePt, FePt₃ and Fe₃Pt) lay about as far below.", "r²SCAN can give a metal moments that are too large, or that the real one lacks, and can choose the wrong order."], "values": {"formation_energy_eV_per_atom": -0.374, "energy_above_hull_meV_per_atom": 35, "cohesive_energy_eV_per_atom": 4.38, "band_gap_eV": 0.0, "states_at_fermi_level_per_eV_per_atom": 0.63, "unenhanced_sommerfeld_coefficient_mJ_per_K2_per_mol_of_atoms": 1.48, "density_g_per_cm3": 4.68, "volume_Å3_per_atom": 19.18, "magnetic_order": "ferromagnetic", "kind_of_order_is_decided_in_this_method": true, "net_moment_μB_per_formula_unit": 4.6, "dimensions_of_bonding": 3, "is_polar": false, "nearest_neighbours_Å": {"Fe–Al": 2.66, "Y–Fe": 3.11, "Y–Al": 3.12}, "neighbours": {"Y1": "8 Al at 3.15 to 3.26 Å, 4 Fe at 3.19 to 3.24 Å and 4 Y at 3.32 to 3.38 Å", "Y2": "9 Al at 3.17 to 3.23 Å, 3 Fe (1 at 3.22, 1 at 3.24 and 1 at 3.25 Å) and 4 Y at 3.31 to 3.38 Å", "Y3": "5 Fe at 3.11 to 3.23 Å, 7 Al at 3.12 to 3.25 Å and 4 Y at 3.28 to 3.37 Å", "Fe1 and Fe2": "4 Al at 2.66 to 2.75 Å, 2 Fe at 2.71 Å and 6 Y at 3.11 to 3.23 Å [icosahedron]", "Fe3": "6 Al at 2.70 to 2.75 Å and 6 Y at 3.22 to 3.25 Å [icosahedron]", "Al1": "4 Fe (2 at 2.71 and 2 at 2.75 Å), 2 Al at 2.73 Å and 6 Y (2 at 3.13, 2 at 3.18 and 2 at 3.19 Å) [icosahedron]", "Al2, Al4 and Al5": "2 Fe at 2.70 to 2.72 Å, 4 Al at 2.74 to 2.81 Å and 6 Y at 3.17 to 3.25 Å [icosahedron]", "Al3": "3 Fe (2 at 2.66 and 1 at 2.75 Å), 3 Al (1 at 2.73, 1 at 2.78 and 1 at 2.81 Å) and 6 Y at 3.12 to 3.26 Å [icosahedron]"}, "lowest_mixture_of_other_formulas": [{"formula": "YAl", "space_group": "Pbcm", "share_of_atoms": 0.533, "formation_energy_eV_per_atom": -0.479, "structure_is_by_analogy": true}, {"formula": "Fe5Al", "space_group": "C2/m", "share_of_atoms": 0.267, "formation_energy_eV_per_atom": -0.138, "structure_is_by_analogy": true}, {"formula": "YAl2", "space_group": "Fd-3m", "share_of_atoms": 0.2, "formation_energy_eV_per_atom": -0.581, "structure_is_from": "the Materials Project"}], "energy_above_that_mixture_meV_per_atom": 35}, "structure": {"cell": {"a": 5.419, "b": 5.41, "c": 13.463, "alpha": 89.34, "beta": 89.07, "gamma": 61.02}, "sites": [["Y", "2i", 0.1665, 0.1676, 0.2064], ["Y", "2i", 0.1684, 0.1661, 0.4575], ["Y", "2i", 0.4924, 0.5007, 0.8783], ["Fe", "1a", 0, 0, 0], ["Fe", "1c", 0, 0.5, 0], ["Fe", "2i", 0.3336, 0.3345, 0.6679], ["Al", "1d", 0.5, 0, 0], ["Al", "1h", 0.5, 0.5, 0.5], ["Al", "2i", 0.1571, 0.1787, 0.8382], ["Al", "2i", 0.1675, 0.6659, 0.3325], ["Al", "2i", 0.3307, 0.8371, 0.6683]], "relaxed_in": "r²SCAN", "before_relaxation": {"source": "a guess, made by putting other elements into another crystal's structure, and relaxing or resizing it with learned potentials", "space_group": "P-1", "cell": {"a": 5.411, "b": 5.412, "c": 13.448, "alpha": 89.37, "beta": 88.99, "gamma": 60.96}, "sites": [["Y", "2i", 0.1618, 0.1671, 0.2068], ["Y", "2i", 0.1678, 0.1678, 0.4573], ["Y", "2i", 0.4949, 0.5024, 0.8781], ["Fe", "1a", 0, 0, 0], ["Fe", "1c", 0, 0.5, 0], ["Fe", "2i", 0.3334, 0.3352, 0.6662], ["Al", "1d", 0.5, 0, 0], ["Al", "1h", 0.5, 0.5, 0.5], ["Al", "2i", 0.159, 0.1808, 0.8377], ["Al", "2i", 0.1665, 0.6667, 0.3324], ["Al", "2i", 0.3333, 0.8365, 0.6687]]}}, "notes_on_the_results": {"notes": ["The relaxed crystal is itself among the listed phases, one built by analogy with a form of Er₃Fe₂Al₄."]}, "run_times": {"relaxation_and_ground_state": ["The learned potential PET-OMat, first guess at the structure, which DFT may not use (18 atoms): 10 s on 4 vCPUs (AMD EPYC).", "r²SCAN single point, 29 runs: from 11 s (18 atoms, 112 k-points, light settings) to 2.4 min (36 atoms, 144 k-points, spin-polarised) on 16 vCPUs (AMD EPYC), summing to 26 min.", "r²SCAN relaxation, 3 runs (spin-polarised): from 95 s (18 atoms, 140 k-points, 4 steps) to 2.9 min (36 atoms, 144 k-points, 4 steps) on 16 vCPUs (AMD EPYC), summing to 6.6 min.", "r²SCAN single point with band energies (18 atoms, 288 k-points, bands at 368 k-points, spin-polarised): 2.6 min on 16 vCPUs (AMD EPYC).", "Together these used 9.3 vCPU-hours."]}}